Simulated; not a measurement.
{"material": "amorphous Zn₄₆Sn₂₃Ge₁₇W₁₄ oxide", "nominal_atomic_percent": {"Ge": 6.34, "O": 62.69, "Sn": 8.58, "W": 5.22, "Zn": 17.16}, "how_its_cells_were_made": "The learned potential PET-MAD-S 1.6 cooled 6 melts of about 99 atoms (starting temperature 3000 to 3600 K) at 67 to 78 K/ps, with its pressure corrected to DFT's, to 45% of their starting temperature, and then to 300 K in a few ps. VASP, in r²SCAN+rVV10 without spin, then relaxed each glass's atoms and volume at 0 K. Springs kept the hot anions from pairing. So fast a quench leaves more disorder than a real glass has, and the composition may really crystallise or unmix.", "cell": "Number 3 of 6. One cell's values scatter about the glass's.", "atoms_in_the_cell": {"Ge": 6, "O": 62, "Sn": 9, "W": 5, "Zn": 17}, "structure": {"method": "A learned potential's quench, last relaxed in r²SCAN+rVV10 by our DFT code.", "cubic_cell_side_angstrom": 10.74, "positions_angstrom": {"Ge": [[3.78, 7.19, 7.24], [9.39, 5.25, 3.01], [9.48, 4.93, 7.92], [9.95, 0.14, 7.85], [8.0, 9.79, 9.29], [6.11, 1.3, 10.52]], "O": [[9.59, 9.93, 1.8], [1.28, 8.71, 2.93], [5.29, 6.47, 7.85], [8.59, 10.07, 4.28], [2.51, 6.37, 8.18], [6.71, 6.04, 0.24], [10.37, 6.69, 3.07], [3.46, 3.67, 4.21], [5.02, 8.65, 10.23], [9.42, 9.3, 7.12], [8.14, 7.66, 1.87], [6.86, 9.4, 7.93], [4.81, 1.65, 0.91], [1.33, 10.61, 4.98], [8.62, 6.12, 6.94], [5.22, 0.9, 9.09], [1.25, 0.32, 1.93], [10.71, 7.08, 0.32], [4.98, 7.11, 2.98], [9.19, 7.77, 5.18], [3.18, 1.13, 3.63], [6.71, 0.39, 5.89], [0.45, 4.57, 8.24], [9.14, 3.45, 6.99], [7.08, 2.78, 10.61], [8.3, 0.91, 8.44], [1.3, 3.19, 5.65], [5.83, 2.11, 3.88], [3.5, 3.75, 7.2], [2.53, 3.07, 1.76], [3.3, 6.25, 5.75], [10.4, 7.1, 8.33], [0.89, 0.52, 8.0], [8.42, 1.51, 2.2], [7.8, 5.47, 3.67], [4.24, 4.32, 10.33], [5.76, 5.11, 5.21], [3.65, 0.82, 6.78], [2.57, 7.48, 0.43], [3.66, 9.74, 1.82], [6.4, 8.09, 5.35], [6.28, 10.15, 2.8], [0.48, 5.98, 5.89], [9.76, 10.07, 9.52], [7.92, 8.04, 9.81], [10.41, 4.09, 3.8], [5.3, 4.32, 2.39], [2.46, 10.14, 10.0], [3.57, 9.28, 4.4], [10.6, 1.56, 3.59], [10.41, 1.87, 0.35], [3.77, 8.9, 7.38], [9.56, 1.02, 6.29], [1.14, 8.52, 6.48], [7.14, 10.57, 10.7], [1.47, 4.91, 0.0], [6.1, 3.0, 7.49], [2.36, 5.71, 2.9], [8.86, 4.9, 9.57], [9.12, 4.81, 1.34], [8.11, 2.54, 4.83], [2.34, 2.34, 9.62]], "Sn": [[1.88, 4.85, 6.85], [7.63, 1.99, 6.87], [8.76, 6.56, 0.16], [7.77, 9.35, 5.99], [1.23, 7.02, 1.91], [4.18, 5.59, 3.95], [7.33, 0.81, 3.79], [10.15, 2.62, 5.26], [4.33, 2.47, 2.67]], "W": [[10.45, 7.5, 6.56], [2.68, 3.64, 0.04], [10.22, 0.88, 1.94], [3.46, 9.05, 0.23], [2.28, 10.19, 3.58]], "Zn": [[1.07, 0.79, 9.92], [6.01, 4.28, 0.49], [5.14, 10.35, 7.47], [5.29, 4.65, 7.06], [6.15, 7.24, 9.39], [1.6, 4.0, 3.55], [2.21, 10.19, 6.9], [7.32, 6.36, 5.49], [1.08, 6.47, 9.51], [8.97, 3.25, 0.05], [4.17, 2.19, 8.13], [6.57, 6.53, 2.19], [5.35, 8.82, 3.84], [7.54, 9.47, 1.53], [3.1, 2.16, 5.54], [6.72, 3.83, 4.07], [9.47, 8.52, 3.32]]}}, "density": {"method": "The volume that VASP's r²SCAN+rVV10 gave after the learned potential's quench.", "known_error": "It was 4% from the measured density (root mean square) in 45 oxide glasses and dense films.", "g_per_cm3": 6.07}, "thermal_conductivity": {"method": "Calculated by the harmonic theory of Allen and Feldman, in r²SCAN+rVV10 without spin, by our plane-wave PAW DFT code. That relaxed the cell's atoms again at its volume, to 0.003 eV/Å, and found its force constants by perturbation theory, at 500 eV and Γ. They were interpolated to 4×4×4 wavevectors, with the long-ranged forces of the Born charges. A mode's diffusivity sums its couplings to the others by the heat flux, and we gave that sum's delta function a Gaussian's standard deviation of 1 meV, which is four spacings of the lower half of the modes. The modes have Bose–Einstein statistics, and the structure is frozen at every temperature. Anharmonicity, the long free paths of sound waves, any electrons' heat and a film's interfaces are left out.", "known_error": "It usually reads low, and it failed its check on films. For about 55 bulk oxide glasses at room temperature, it gave a median 0.8 of the measured value, and 0.65 to 1.1 for eight in ten. About a quarter of those were measured as diffusivities, which we multiplied by our own heat capacities. For 19 oxide and nitride films the median was 0.8 too, but that range was 0.5 to 1.6, and it predicted the changes between one laboratory's films no better than assuming none. In–Zn and In–Ga–Zn oxides read 0.45 to 0.75, and no oxide of Hf or Zr could be checked. Other temperatures are nearly unchecked, and the cold values can be much lower still, as Si₃N₄'s was at 100 K.", "at_300_k_w_per_m_k": 0.68, "along_x_y_and_z_at_300_k_w_per_m_k": [0.698, 0.75, 0.593], "by_temperature_w_per_m_k": {"100 K": 0.397, "150 K": 0.515, "200 K": 0.592, "250 K": 0.644, "300 K": 0.68, "400 K": 0.726, "500 K": 0.751, "600 K": 0.767}}, "dielectric_response": {"method": "Perturbation theory in r²SCAN+rVV10 by our DFT code, on a shifted 2×2×2 mesh, with the ions' part from the harmonic modes at Γ. One soft mode can dominate that part in a cell.", "known_error": "These weren't themselves checked against measurements. In 356 oxide cells both constants were a median 2% above those of a method in VASP, whose static constant erred by about 25% against measured oxides. That one was 1.6 to 1.8 times too high for five of nine films with much La or Zr, and only 0.4 to 0.6 of the four highest measured constants, those of Nb₂O₅, SrTa₂O₆, LaLuO₃ and a bismuth borate.", "electronic_dielectric_constant": 3.91, "static_dielectric_constant": 13.5, "mean_born_charges_e": {"Ge": 3.48, "O": -1.97, "Sn": 4.11, "W": 5.01, "Zn": 2.31}}, "run_times": ["r²SCAN+rVV10 relaxation, perturbation theory with a field and Allen–Feldman sums in our DFT code (99 atoms): 663 s on 16 vCPUs (AMD EPYC)."]}